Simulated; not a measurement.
{"formula": "BaAgSeF", "space_group": "P4/nmm", "property": "quasiparticle band gap", "method": {"name": "G₀W₀ from r²SCAN with the DFT code's correction for the incomplete basis, without phonons or spin–orbit coupling, but for the values that name the coupling", "program": "The DFT code, with the basis correction from", "known_error": "In our tests on 29 compounds of Ag, G₀W₀ from r²SCAN with the basis correction and the self-energy's diagonal alone missed 16 measured band gaps by 0.2 eV on average (by 7% in the median) and by 0.4 at worst, and was too wide in 4 and too narrow in 12. It lay from 0.27 eV below to 0.70 eV above the 13 measured optical gaps, which excitons can lower, and differed from them by 9% in the median. Spin–orbit coupling was included in those tests."}, "notes": ["For the gap with spin–orbit coupling, each band edge is moved as the coupling moves it in r²SCAN.", "Excitons absorb light below this gap: by some tens of meV in a covalent semiconductor, by up to several tenths of an eV in an oxide, and by 1 to 4 eV where molecular ions or separate groups, such as NO₂⁻ or VO₄³⁻, hold them."], "caution": "Some of these results are doubtful; see the notes after them.", "structure": {"origin_choice": 2, "cell": {"a": 4.354, "c": 9.489}, "sites": [["Ag", "2a", 0.75, 0.25, 0], ["Ba", "2c", 0.25, 0.25, 0.3411], ["Se", "2c", 0.25, 0.25, 0.8185], ["F", "2b", 0.75, 0.25, 0.5]], "relaxed_in": "r²SCAN", "starting_structure": "a calculated one from the Materials Project"}, "values": {"band_gap_eV": 2.75, "gap_type": "direct, or nearly so", "valence_top_at": "Γ", "conduction_bottom_at": "Γ", "least_direct_gap_eV": 2.75, "numerical_error_eV": 0.25, "quasiparticle_weight_at_valence_top": 0.78, "quasiparticle_weight_at_conduction_bottom": 0.81, "gap_between_the_same_states_in_r²SCAN_eV": 1.75, "gap_between_the_same_states_with_bare_exchange_eV": 8.3, "band_gap_with_spin_orbit_eV": 2.67, "least_direct_gap_with_spin_orbit_eV": 2.67}, "ground_state": {"method": "r²SCAN", "program": "dft", "energy_above_hull_meV_per_atom": 0, "band_gap_eV": 1.75, "magnetic_order": "none"}, "notes_on_the_results": {"notes": ["Other k-points, in another valley or along a flat band, lie so near an edge in energy that whether the gap is direct is too close to tell. Taken at face value, the valence band is 0.01 eV lower at Z than at Γ.", "On 36 k-points, with the screening and the empty bands cut off at 100 eV, G₀W₀'s gap is an unconverged 2.42 eV between the final edge states. Extrapolating the mesh, from 16 and 36 points, changes that by +0.02 eV. The DFT code's own correction for the incomplete basis, taken from two further runs on that finer mesh, one without it and one with it and with the program's own choice of bands and screening cutoff, changes it by +0.31 eV. The numerical error is about ±0.25 eV, mostly from the basis. The basis's share of that error isn't measured for this crystal, but is taken as 40% of the correction, and at least 0.25 eV.", "The compact d levels of Ag converge very slowly with the basis in GW, so where they form a band edge, the gap rests on the DFT code's correction for that basis, and may be off by a few tenths of an eV.", "As is usual, this G₀W₀ takes only the self-energy's diagonal, and linearises the quasiparticle equation. The weights Z are from the runs without the basis correction.", "The DFT code gives the quasiparticle levels and their correction for the basis, and our own scripts extrapolate them in k-points and interpolate them onto a denser mesh of k-points."]}, "run_times": {"this_property": ["G₀W₀@r²SCAN quasiparticle energies with their ground state, 2 runs (8 atoms, 461 bands, 100 eV screening cutoff): 18 s (16 k-points) and 29 s (36 k-points) on 4 vCPUs (AMD EPYC).", "r²SCAN single point with band energies (8 atoms, 64 k-points, bands at 10 k-points): 6 s on 4 vCPUs (AMD EPYC).", "G₀W₀@r²SCAN quasiparticle energies without the basis correction, with their ground state (8 atoms, 36 k-points, 461 bands, 100 eV screening cutoff): 31 s on 4 vCPUs (Intel Xeon).", "G₀W₀@r²SCAN quasiparticle energies with the basis correction, with their ground state (8 atoms, 36 k-points, 293 bands, 100 eV screening cutoff): 30 s on 4 vCPUs (Intel Xeon).", "r²SCAN+SOC single point with band energies (8 atoms, 64 k-points, with a search for the band edges over many further k-points): 9 s on 16 vCPUs (AMD EPYC).", "Together these used 10 vCPU-minutes."]}}